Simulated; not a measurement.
{"formula": "Ba2SrRhO6", "space_group": "C2/m", "property": "phonon spectrum", "method": {"name": "harmonic phonons by finite displacements in r²SCAN", "program": "The DFT code for the forces and phonopy 4.13 for the interpolation, with our own scripts for the force constants and sums", "known_error": "In our tests of r²SCAN on magnetic insulators, mostly with a U, the highest optical frequency at Γ, without any longitudinal shift, was typically 1% from the measured one and at worst 35% (17 crystals), and the entropy, which lacks the spins' part, up to 22% too low (4)."}, "notes": ["The force constants are from frozen waves at 8 distinct wavevectors, on a superlattice that is at least 11 Å across.", "In its magnetic state the force constants repeat in a cell 2 times the primitive one, in which modes are counted.", "The LO–TO splitting is from Born charges and ε∞ found by perturbation theory with PBEsol+U, on the crystal as relaxed in PBEsol+U, with a U of 3.5 eV on Rh, so the longitudinal modes and the highest frequency are less sure than the rest.", "The modes are counted in a larger cell than the crystal's primitive one, and each wave holds several of the crystal's own. So Γ, the zone's boundary and a wave that doubles the cell are here the larger cell's, and no frequency counts as the crystal's value at one of those.", "The sums over the modes are given whether or not the crystal survives to each temperature, and leave out anharmonicity, thermal expansion and the spins' part.", "An instability between the calculated wavevectors could be missed, as could a weak one to a uniform strain.", "The Debye temperature is that of a Debye spectrum with the same mean frequency, and can lie far from the usual one, which rests on the sound waves.", "Wavevectors q are in the reciprocal axes of the conventional cell.", "The remaining notes are on the crystal's structure and ground state.", "r²SCAN can choose the wrong magnetic order, or give one to a crystal that really has none."], "caution": "Some of these results are doubtful; see the notes after them.", "values": {"has_imaginary_modes": null, "highest_frequency_cm-1": 713, "dispersion_in_the_larger_cell_cm-1": {"(ζ, 0, 0)": {"ζ = 0": [0, 0, 0, 12, 53, 56, 62, 69, 75, 80, 95, 99, 99, 99, 101, 102, 104, 110, 116, 121, 124, 130, 156, 180, 181, 183, 191, 196, 202, 210, 220, 230, 231, 262, 264, 266, 339, 342, 353, 355, 357, 359, 366, 370, 376, 379, 407, 408, 480, 485, 488, 560, 561, 568, 573, 598, 607, 642, 695, 711], "ζ = 1/4*": [6, 9, 22, 51, 53, 65, 66, 72, 74, 85, 90, 91, 95, 96, 99, 107, 109, 109, 116, 121, 122, 143, 165, 169, 181, 182, 190, 197, 201, 213, 214, 228, 237, 261, 262, 263, 340, 342, 354, 355, 357, 359, 370, 371, 378, 386, 403, 406, 482, 487, 490, 545, 560, 561, 573, 576, 649, 652, 697, 711], "ζ = 1/2": [6, 7, 39, 39, 72, 72, 80, 80, 81, 81, 87, 87, 93, 94, 97, 97, 112, 112, 113, 113, 137, 137, 175, 175, 182, 182, 190, 190, 199, 199, 221, 221, 249, 250, 262, 262, 341, 341, 354, 354, 357, 357, 372, 372, 390, 390, 398, 398, 484, 484, 510, 510, 561, 561, 574, 574, 665, 665, 705, 705]}, "(0, ζ, 0)": {"ζ = 0": [0, 0, 0, 12, 53, 56, 62, 69, 75, 80, 95, 99, 99, 101, 102, 103, 104, 110, 117, 120, 122, 130, 156, 181, 182, 183, 191, 196, 202, 203, 221, 230, 235, 262, 264, 266, 339, 350, 354, 355, 357, 359, 366, 370, 372, 376, 407, 408, 480, 485, 488, 560, 563, 568, 573, 598, 607, 638, 695, 711], "ζ = 1/4*": [27, 34, 37, 60, 66, 68, 73, 77, 81, 86, 89, 92, 94, 98, 111, 112, 115, 121, 125, 125, 128, 136, 156, 173, 182, 182, 190, 192, 195, 212, 228, 238, 244, 258, 259, 262, 342, 347, 351, 353, 359, 363, 366, 372, 374, 382, 404, 410, 488, 492, 497, 531, 564, 567, 572, 589, 649, 654, 694, 711], "ζ = 1/2": [51, 51, 57, 57, 69, 70, 75, 75, 80, 80, 94, 95, 103, 103, 105, 106, 134, 134, 141, 141, 146, 146, 165, 165, 180, 180, 189, 189, 190, 190, 247, 247, 251, 252, 255, 255, 345, 345, 355, 355, 357, 357, 367, 367, 392, 392, 401, 401, 503, 504, 505, 506, 568, 568, 573, 573, 679, 679, 696, 696]}, "(0, 0, ζ)": {"ζ = 0": [0, 0, 0, 12, 53, 56, 62, 69, 75, 80, 95, 99, 99, 99, 101, 102, 104, 105, 110, 121, 128, 130, 156, 179, 181, 183, 184, 191, 202, 210, 230, 231, 232, 262, 264, 266, 339, 342, 350, 355, 357, 359, 366, 370, 376, 386, 407, 408, 480, 485, 488, 560, 561, 567, 568, 598, 607, 646, 695, 711], "ζ = 1/4*": [35, 37, 38, 51, 60, 68, 68, 70, 77, 82, 83, 91, 92, 102, 105, 109, 111, 117, 121, 122, 135, 141, 163, 172, 177, 181, 184, 185, 200, 209, 223, 224, 244, 255, 267, 268, 341, 343, 347, 352, 353, 356, 363, 364, 391, 398, 404, 410, 485, 489, 490, 530, 563, 564, 573, 573, 665, 667, 697, 711], "ζ = 1/2": [33, 49, 60, 60, 65, 66, 67, 77, 78, 78, 79, 81, 81, 85, 121, 122, 126, 126, 134, 140, 157, 161, 170, 173, 175, 176, 178, 179, 194, 195, 205, 209, 252, 255, 270, 271, 344, 346, 348, 350, 351, 357, 358, 363, 401, 405, 409, 410, 490, 492, 499, 500, 565, 568, 570, 574, 693, 693, 698, 700]}}, "density_of_states": {"bin_width_cm-1": 40, "percent_of_modes": [1, 15, 12, 9, 12, 4, 7, 0, 9, 7, 4, 0, 5, 1, 7, 0, 3, 4]}, "mean_frequency_cm-1": 274, "mean_frequency_by_element_cm-1": {"Ba": 84, "Sr": 169, "Rh": 265, "O": 356}, "debye_temperature_of_the_mean_frequency_K": 526, "widest_gap_cm-1": 66, "branch_groups": [{"branches": 36, "range_cm-1": [0, 273], "kinetic_energy_percent": {"O": 41, "Ba": 33, "Sr": 16}}, {"branches": 12, "range_cm-1": [339, 417], "kinetic_energy_percent": {"O": 83, "Rh": 16}}, {"branches": 8, "range_cm-1": [480, 598], "kinetic_energy_percent": {"O": 93}}, {"branches": 4, "range_cm-1": [607, 713], "kinetic_energy_percent": {"O": 94}}], "zero_point_energy_meV_per_atom": 50.9, "vibrational_free_energy_meV_per_atom": {"50 K": 50, "100 K": 47, "200 K": 32, "298 K": 8, "600 K": -105, "1000 K": -311}, "vibrational_entropy_J_per_K_mol_atoms": {"50 K": 3.4, "100 K": 9.4, "200 K": 19.6, "298 K": 27.3, "600 K": 43.1, "1000 K": 55.4}, "isochoric_heat_capacity_J_per_K_mol_atoms": {"50 K": 6.0, "100 K": 11.5, "200 K": 17.8, "298 K": 20.8, "600 K": 23.7, "1000 K": 24.5}, "isochoric_specific_heat_at_298_K_J_per_g_K": 0.371, "mean_on_site_force_constant_N_per_m": {"Ba": 73, "Sr": 167, "Rh": 592, "O": 152}, "rms_displacement_along_one_axis_at_298_K_Å": null, "rms_displacement_along_one_axis_at_0_K_Å": null, "rms_displacement_by_axis_at_298_K_Å": null}, "structure": {"cell": {"a": 10.387, "b": 5.984, "c": 6.109, "beta": 125.04}, "sites": [["Ba", "4i", 0.2468, 0, 0.7417], ["Sr", "2a", 0, 0, 0], ["Rh", "2d", 0, 0.5, 0.5], ["O", "4i", 0.2793, 0, 0.2175], ["O", "8j", 0.0343, 0.2732, 0.3149]], "relaxed_in": "r²SCAN", "starting_structure": "a calculated one from the Alexandria database"}, "ground_state": {"method": "r²SCAN", "program": "dft", "energy_above_hull_meV_per_atom": 0, "magnetic_order": "antiferromagnetic"}, "notes_on_the_results": {"notes": ["No mode is imaginary at the wavevectors that were calculated. Between them the interpolation dips to 7i cm⁻¹ in a few modes, which is probably its own error.", "The mode of 6 cm⁻¹ at q = (1/2, 0, 0) is within the calculation's noise of zero, and so might be imaginary.", "At Γ the optical modes are at 12, 53, 56, 62, 69, 75, 80, 95, 99, 99, 99, 101, 102, 103, 104, 110, 117, 121, 130, 156, 179, 181, 182, 183, 191, 196, 202, 210, 230, 231, 262, 264, 266, 339, 342, 350, 354, 355, 357, 359, 366, 370, 376, 407, 408, 480, 485, 488, 560, 561, 563, 568, 573, 598, 607, 695 and 711 cm⁻¹. That is without the field of a longitudinal wave, which raises no mode above the highest.", "On the zone's boundary, where a wave doubles the cell, the lowest mode at each point is 6 cm⁻¹ at q = (1/2, 0, 0), 33 cm⁻¹ at q = (0, 0, 1/2), 42 cm⁻¹ at q = (1/2, 1/2, 0), 51 cm⁻¹ at q = (1/2, 0, −1/2), 51 cm⁻¹ at q = (0, 1/2, 0), 57 cm⁻¹ at q = (0, 1/2, 1/2) and 60 cm⁻¹ at q = (1/2, 1/2, −1/2). The softest has 57% of its kinetic energy on Ba and 30% on O, and moves the atoms mostly along b. O moves furthest.", "The displacements are unsettled and may be far off, and the sums at 50 to 200 K are less sure than the rest, since they rest on the longest waves, which the interpolation makes too soft.", "The forces are those of its calculated antiferromagnetic order at 0 K.", "The dispersion's lines are in the reciprocal axes of the conventional cell, and run from Γ up to the wave that doubles the cell in which modes are counted, so each point also has the modes that are folded onto it. A point with * is interpolated, which is least sure for the lowest branches, and can make a real mode imaginary. At ζ = 0 the longitudinal modes have their shift for that direction. The moments make some equivalent directions unlike. Each line is only one of those, and its indices don't say which. Here the interpolation may well make the lowest modes too soft.", "The remaining notes are on the crystal's structure and ground state.", "The crystal's relaxation began in space group P2_1/c with 20 atoms in the primitive cell, and ended within 0.03 Å of the higher symmetry of space group C2/m.", "In its magnetic order, a distortion shifts atoms by up to 0.01 Å, which is averaged out in the structure that is given.", "Without a U, the gap in r²SCAN of a compound with moments on an open d shell can be several times too narrow.", "The ground state leaves out spin–orbit coupling, which is strong on Rh, and can change or remove the moments, and with them the order and any gap."]}, "run_times": {"this_property": ["r²SCAN single point, 289 runs (spin-polarised): from 40 s (40 atoms, 96 k-points) to 3.2 min (80 atoms, 48 k-points) on 16 vCPUs, summing to 9.3 h.", "PBEsol+U single point, 8 runs (40 atoms, spin-polarised): from 15 s (16 k-points) to 82 s (96 k-points) on 16 vCPUs (AMD EPYC), summing to 4.0 min.", "PBEsol+U search for the lowest filling of the orbitals (40 atoms, 4 k-points, spin-polarised, light settings): 20 s on 4 vCPUs (AMD EPYC).", "PBEsol+U relaxation (40 atoms, 36 k-points, spin-polarised, 8 steps): 68 s on 16 vCPUs (AMD EPYC).", "PBEsol+U single point with band energies, 3 runs (40 atoms, 72 k-points, spin-polarised): from 51 s (bands at 15 k-points) to 2.2 min (bands at 148 k-points) on 16 vCPUs (AMD EPYC), summing to 4.1 min.", "PBEsol+U DFPT permittivity and Born charges with their ground state (40 atoms, 72 k-points, further k-points of its own for the field's response, spin-polarised): 7.8 min on 16 vCPUs (AMD EPYC).", "phonopy, phonon spectrum and thermal properties from given force constants (20 atoms): 10 s on 4 vCPUs (AMD EPYC).", "phonopy, phonon density of states from given force constants (20 atoms): 5 s on 4 vCPUs (AMD EPYC).", "phonopy, phonon dispersion from given force constants (20 atoms): 2 s on 4 vCPUs (AMD EPYC).", "Together these used 154 vCPU-hours."]}}